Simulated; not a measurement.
{"material": "amorphous SiO₂/largely crystalline HfO₂ with an oxide layer of 50% Ba and 50% Th", "family": "dipole layers between amorphous silica and largely crystalline hafnia", "design": {"dopant": "Ba", "codopant": "Th", "share": 50}, "added_cations_1e14_per_cm2": {"Ba": 3.63, "Th": 3.63}, "method": "Learned potentials made this structure. NEP89 quenched the two films, and PET-MAD relaxed them, and then, with every mass set to 25 u, melted the middle of the stack at 5000 K, held it at 3200 K for 4.5 ps, cooled it to 1400 K in 9 ps and then to 100 K, and relaxed it. r²SCAN at 500 eV (PAW, Γ point, dipole correction) then relaxed it for up to 12 steps, towards 0.12 eV/Å. Atoms tagged 0 stayed where the potentials put them, and those tagged 2 moved as one body. The undoped stacks' and crystalline oxides' values were calculated beforehand in the DFT code, with the same PAW files. A threshold shift is the vacuum step of a blank, which is the same stack with a layer of HfO₂, less this stack's.", "check_against_measurements": "This method missed its check: for six elements, differences between mean shifts were 0.32 V off, where 0.25 was allowed and predicting no change gives 0.44. That supports a large change's direction, and not its size. The other quantities are unchecked. No measured shift was compared for Ba. No measured shift was compared for Th.", "limits": "There is no silicon channel, gate metal or fixed charge, and the layer was put at the interface by hand. The potentials have no explicit long-range electrostatics. PET-MAD's energies favour large dipoles more than r²SCAN's do, so it probably exaggerates differences between layers. The slab's free faces can set its gap. The melt's height is fixed by an assumed volume for each oxide, which the added thickness mostly repeats.", "note": "This is one small glass. Its step scatters from glass to glass by 0.6 to 1.2 V, depending on the layer, so only the mean of many is a prediction. A state's shares are as the DFT code divides it among the atoms, and another division would give other shares.", "zero_of_the_shifts": "The blank only adds HfO₂ to HfO₂, which should shift nothing, yet its vacuum step lies 0.26 ± 0.05 V from that of the stack with no layer, for an unknown cause. So the zero of these shifts is unsure by about that much, and those from the blank were mostly more negative than the measured ones.", "threshold_shift_of_all_cells_V": {"mean": -1.018, "standard_error": 0.074, "cells": 128, "mean_from_the_stack_with_no_layer": -0.753}, "r2SCAN": {"vacuum_step_hafnia_less_silica_eV": 0.123, "slab_gap_eV": 3.769, "highest_filled_state_shares": {"Si": 0.0, "O": 0.94, "Hf": 0.06, "Ba": 0.0, "Th": 0.0}, "lowest_empty_state_shares": {"Si": 0.2, "O": 0.66, "Hf": 0.02, "Ba": 0.1, "Th": 0.02}, "threshold_shift_V": -1.663, "largest_force_left_eV_per_angstrom": 0.084, "dopants": {"Ba": {"effective_coordination_number": 4.99, "oxygen_bond_angstrom": 2.695, "share_of_its_oxygens_on_Si": 0.7, "share_of_its_oxygens_on_Hf": 0.3}, "Th": {"effective_coordination_number": 6.43, "oxygen_bond_angstrom": 2.377, "share_of_its_oxygens_on_Si": 0.25, "share_of_its_oxygens_on_Hf": 0.79}}, "Si_O_Si_bridges": 41, "oxygens_on_one_Si": 14, "O_O_bonds": 0}, "structure_from_the_learned_potentials": {"cell_angstrom": [10.5, 10.5, 30.0], "elements": "Si O Si O O O O Si Si Si O Si Si O O O O O Si O O O Si Si O O Si O O Si Si O Si O O O O O Si O O Si O O O O O Si Si O O O O Si Si O O O O O O Si Si O O O O Si O Si O O O Hf Hf O Hf Hf O Hf Hf O O O O O O O O O Hf Hf Hf O O O O O O O Hf Hf Hf Hf O O O O Hf O O O Hf O O Hf O O O O O Hf O O O O O Hf O O O O Hf O Hf Hf Hf Hf O O O O O Hf O Ba Ba O O Th O O O O O O Th O O Ba Ba Th O Th", "tags": "11111001000011011001110101010110000100111000010100101100000111001011101122211121121121111122211112121112121211111212221211212212111211111211122111111111111111111111", "positions_angstrom": [[6.404, 6.808, 9.765], [0.264, 8.56, 16.65], [2.012, 4.106, 14.324], [7.316, 5.097, 16.459], [4.632, 1.811, 12.851], [4.228, 0.771, 6.056], [3.615, 0.023, 8.41], [0.656, 6.494, 10.146], [8.544, 1.323, 6.171], [1.654, 8.799, 6.676], [7.317, 7.693, 6.153], [6.32, 3.353, 6.208], [7.342, 3.306, 11.948], [6.951, 3.518, 10.295], [10.498, 6.438, 8.597], [7.015, 6.266, 11.099], [0.342, 8.045, 10.641], [3.289, 8.769, 6.506], [4.272, 9.977, 7.025], [6.412, 8.439, 9.759], [0.305, 5.943, 17.585], [8.366, 8.978, 11.458], [1.027, 1.058, 5.887], [5.644, 3.01, 9.367], [3.034, 5.487, 8.072], [10.231, 5.578, 11.016], [7.544, 6.204, 6.795], [2.235, 7.561, 18.436], [8.376, 9.32, 8.036], [5.561, 1.207, 11.727], [10.244, 3.052, 12.976], [3.107, 3.1, 7.182], [0.102, 6.146, 7.017], [7.594, 2.522, 5.623], [7.888, 10.376, 5.756], [1.526, 4.867, 15.676], [9.104, 5.886, 6.488], [1.35, 9.315, 8.217], [1.365, 0.657, 11.76], [7.304, 0.35, 9.904], [1.407, 3.753, 9.069], [2.081, 4.222, 7.717], [1.308, 1.248, 7.492], [0.946, 4.78, 6.709], [2.177, 1.953, 5.109], [0.644, 2.082, 12.045], [8.712, 1.345, 7.816], [6.942, 9.518, 10.782], [7.343, 9.203, 6.756], [6.665, 4.953, 6.215], [5.146, 1.706, 10.21], [1.139, 9.95, 5.629], [5.758, 10.049, 11.749], [3.611, 5.536, 9.538], [8.544, 0.18, 8.94], [5.803, 9.532, 7.147], [6.145, 2.661, 7.686], [0.892, 7.412, 6.367], [7.179, 6.339, 8.374], [8.981, 3.499, 11.981], [1.999, 2.529, 14.717], [9.932, 7.192, 16.921], [2.012, 0.276, 8.604], [4.918, 3.121, 5.371], [2.312, 6.192, 10.405], [10.025, 1.533, 5.527], [1.79, 0.626, 10.173], [9.926, 9.308, 11.005], [4.479, 4.124, 9.631], [3.613, 2.255, 5.882], [4.758, 6.635, 9.794], [0.158, 10.09, 12.189], [2.05, 9.616, 23.042], [9.056, 7.944, 24.173], [0.317, 5.508, 22.564], [0.252, 3.678, 21.509], [8.985, 2.603, 22.028], [3.629, 0.84, 14.304], [9.066, 4.518, 23.07], [4.266, 3.964, 19.228], [5.431, 7.482, 20.345], [7.307, 6.699, 24.3], [6.225, 4.168, 18.679], [7.298, 1.243, 21.838], [5.554, 1.552, 23.747], [9.334, 10.386, 18.509], [6.37, 9.258, 20.055], [2.546, 0.2, 12.702], [1.771, 0.36, 18.238], [9.568, 2.592, 14.362], [3.797, 0.217, 23.58], [7.298, 0.216, 23.591], [5.554, 7.953, 24.166], [5.539, 2.318, 20.036], [3.788, 3.619, 21.379], [6.676, 0.682, 18.441], [2.333, 4.636, 18.764], [3.809, 9.139, 24.883], [0.767, 9.292, 20.333], [9.057, 1.548, 23.763], [2.208, 9.156, 17.079], [2.422, 5.942, 17.144], [0.308, 0.633, 19.705], [3.817, 5.511, 22.563], [3.737, 8.692, 20.44], [2.056, 1.552, 23.745], [7.088, 6.18, 20.489], [2.045, 7.045, 22.366], [7.426, 5.791, 18.473], [3.76, 1.091, 21.709], [3.029, 7.572, 15.978], [8.73, 7.454, 18.038], [2.054, 2.595, 21.97], [5.567, 4.525, 23.06], [0.694, 4.345, 13.328], [0.296, 0.214, 23.59], [5.547, 7.044, 22.36], [3.806, 6.697, 24.303], [4.29, 2.253, 15.67], [0.302, 9.134, 24.891], [5.54, 6.518, 14.579], [7.503, 2.472, 18.852], [7.296, 9.137, 24.891], [4.049, 5.925, 20.477], [2.066, 4.522, 23.061], [0.307, 6.693, 24.31], [7.337, 3.687, 21.465], [7.322, 5.509, 22.562], [0.289, 1.112, 21.776], [4.219, 5.02, 17.082], [4.6, 9.614, 14.513], [5.556, 9.617, 23.031], [2.339, 1.971, 16.881], [0.672, 5.934, 20.509], [0.478, 4.127, 19.424], [7.676, 9.362, 18.474], [5.646, 2.637, 22.043], [2.053, 7.948, 24.171], [8.2, 2.442, 16.989], [7.323, 9.312, 16.518], [3.734, 2.268, 18.279], [9.06, 7.041, 22.365], [9.05, 9.612, 23.045], [1.89, 7.741, 20.405], [6.73, 4.188, 13.132], [9.549, 3.778, 9.316], [8.629, 6.314, 12.925], [9.428, 6.526, 15.535], [9.002, 4.446, 18.676], [9.513, 4.157, 16.256], [4.17, 9.602, 17.562], [7.061, 1.724, 12.145], [1.563, 2.356, 19.962], [5.994, 7.292, 18.302], [9.223, 2.156, 19.942], [0.61, 2.888, 17.453], [5.396, 8.223, 16.076], [9.838, 10.441, 9.83], [2.177, 0.238, 15.751], [3.889, 7.259, 12.834], [9.338, 0.344, 15.774], [5.423, 4.315, 15.182], [3.41, 4.756, 13.852], [4.574, 0.278, 19.504]]}, "structure_after_r2SCAN": {"cell_angstrom": [10.5, 10.5, 30.0], "elements": "Si O Si O O O O Si Si Si O Si Si O O O O O Si O O O Si Si O O Si O O Si Si O Si O O O O O Si O O Si O O O O O Si Si O O O O Si Si O O O O O O Si Si O O O O Si O Si O O O Hf Hf O Hf Hf O Hf Hf O O O O O O O O O Hf Hf Hf O O O O O O O Hf Hf Hf Hf O O O O Hf O O O Hf O O Hf O O O O O Hf O O O O O Hf O O O O Hf O Hf Hf Hf Hf O O O O O Hf O Ba Ba O O Th O O O O O O Th O O Ba Ba Th O Th", "tags": "11111001000011011001110101010110000100111000010100101100000111001011101122211121121121111122211112121112121211111212221211212212111211111211122111111111111111111111", "positions_angstrom": [[6.402, 6.791, 9.768], [0.33, 8.562, 16.529], [2.054, 4.094, 14.2], [7.379, 5.119, 16.301], [4.628, 1.858, 12.78], [4.228, 0.771, 6.056], [3.615, 0.023, 8.41], [0.655, 6.501, 10.15], [8.544, 1.323, 6.171], [1.654, 8.799, 6.676], [7.317, 7.693, 6.153], [6.32, 3.353, 6.208], [7.387, 3.296, 11.885], [6.951, 3.506, 10.249], [10.498, 6.438, 8.597], [7.069, 6.194, 11.039], [0.336, 8.055, 10.627], [3.289, 8.769, 6.506], [4.272, 9.977, 7.025], [6.428, 8.417, 9.771], [0.358, 5.946, 17.456], [8.36, 8.999, 11.476], [1.027, 1.058, 5.887], [5.631, 3.013, 9.355], [3.034, 5.487, 8.072], [10.22, 5.588, 11.003], [7.544, 6.204, 6.795], [2.314, 7.561, 18.283], [8.376, 9.32, 8.036], [5.559, 1.218, 11.682], [10.287, 3.06, 12.869], [3.107, 3.1, 7.182], [0.102, 6.146, 7.017], [7.594, 2.522, 5.623], [7.888, 10.376, 5.756], [1.574, 4.877, 15.536], [9.104, 5.886, 6.488], [1.35, 9.315, 8.217], [1.4, 0.621, 11.752], [7.289, 0.335, 9.873], [1.394, 3.745, 9.055], [2.081, 4.222, 7.717], [1.308, 1.248, 7.492], [0.946, 4.78, 6.709], [2.177, 1.953, 5.109], [0.692, 2.048, 11.998], [8.712, 1.345, 7.816], [6.935, 9.519, 10.778], [7.343, 9.203, 6.756], [6.665, 4.953, 6.215], [5.138, 1.695, 10.162], [1.139, 9.95, 5.629], [5.756, 10.066, 11.729], [3.61, 5.541, 9.544], [8.544, 0.18, 8.94], [5.803, 9.532, 7.147], [6.145, 2.661, 7.686], [0.892, 7.412, 6.367], [7.179, 6.339, 8.374], [9.025, 3.446, 11.851], [2.025, 2.523, 14.6], [9.991, 7.198, 16.798], [2.012, 0.276, 8.604], [4.918, 3.121, 5.371], [2.304, 6.2, 10.389], [10.025, 1.533, 5.527], [1.797, 0.6, 10.163], [9.921, 9.312, 11.01], [4.464, 4.118, 9.627], [3.613, 2.255, 5.882], [4.768, 6.629, 9.754], [0.183, 10.065, 12.194], [2.127, 9.613, 22.882], [9.133, 7.942, 24.013], [0.394, 5.505, 22.404], [0.329, 3.679, 21.36], [9.07, 2.602, 21.875], [3.689, 0.843, 14.249], [9.143, 4.516, 22.91], [4.323, 3.98, 19.093], [5.497, 7.498, 20.205], [7.384, 6.697, 24.141], [6.276, 4.173, 18.5], [7.374, 1.246, 21.681], [5.632, 1.55, 23.587], [9.422, 10.367, 18.377], [6.457, 9.247, 19.94], [2.594, 0.126, 12.657], [1.849, 0.366, 18.102], [9.591, 2.625, 14.248], [3.874, 0.214, 23.42], [7.376, 0.214, 23.431], [5.631, 7.95, 24.006], [5.612, 2.343, 19.891], [3.867, 3.631, 21.226], [6.751, 0.68, 18.346], [2.39, 4.616, 18.59], [3.886, 9.136, 24.723], [0.867, 9.294, 20.183], [9.134, 1.546, 23.603], [2.263, 9.162, 16.949], [2.467, 5.948, 17.003], [0.386, 0.638, 19.562], [3.894, 5.509, 22.403], [3.809, 8.706, 20.289], [2.133, 1.55, 23.585], [7.146, 6.17, 20.338], [2.122, 7.043, 22.206], [7.474, 5.794, 18.347], [3.846, 1.101, 21.554], [3.054, 7.592, 15.788], [8.786, 7.454, 17.901], [2.131, 2.599, 21.817], [5.644, 4.522, 22.9], [0.751, 4.342, 13.186], [0.373, 0.212, 23.43], [5.624, 7.042, 22.2], [3.884, 6.695, 24.144], [4.302, 2.261, 15.596], [0.379, 9.132, 24.731], [5.547, 6.564, 14.45], [7.554, 2.489, 18.736], [7.373, 9.135, 24.731], [4.093, 5.942, 20.313], [2.143, 4.52, 22.901], [0.384, 6.691, 24.15], [7.421, 3.684, 21.294], [7.399, 5.506, 22.402], [0.36, 1.111, 21.623], [4.289, 5.086, 16.943], [4.677, 9.636, 14.437], [5.633, 9.615, 22.871], [2.382, 1.994, 16.783], [0.754, 5.931, 20.352], [0.529, 4.126, 19.278], [7.756, 9.367, 18.356], [5.729, 2.644, 21.897], [2.13, 7.945, 24.011], [8.232, 2.445, 16.866], [7.403, 9.326, 16.397], [3.787, 2.278, 18.169], [9.137, 7.039, 22.205], [9.127, 9.609, 22.885], [1.976, 7.735, 20.256], [6.835, 4.179, 13.091], [9.509, 3.844, 9.264], [8.581, 6.337, 12.935], [9.497, 6.548, 15.403], [9.038, 4.447, 18.536], [9.522, 4.15, 16.134], [4.235, 9.573, 17.436], [7.067, 1.725, 12.085], [1.639, 2.352, 19.818], [6.066, 7.309, 18.165], [9.31, 2.167, 19.786], [0.634, 2.898, 17.32], [5.471, 8.217, 16.004], [9.831, 10.444, 9.835], [2.218, 0.245, 15.631], [3.588, 7.418, 13.024], [9.43, 0.36, 15.68], [5.454, 4.364, 15.072], [3.455, 4.74, 13.738], [4.649, 0.294, 19.365]]}, "run_times": ["melt and quench of 2 cells with the learned potential PET-MAD, 64 runs (164 atoms): 2,105 to 6,146 s each on 4 vCPUs (AMD EPYC, Intel Xeon).", "r²SCAN relaxation, 128 runs (164 atoms): 163 to 2,644 s each on 16 vCPUs (AMD EPYC, Intel Xeon).", "HSE06 single point, 4 runs (164 atoms): 470 to 730 s each on 16 vCPUs (AMD EPYC, Intel Xeon)."]}